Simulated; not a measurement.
{"formula": "Ti2CdC", "space_group": "P6_3/mmc", "property": "phonon spectrum", "method": {"name": "harmonic phonons by finite displacements in r²SCAN", "program": "The DFT code for the forces and phonopy 4.13 for the interpolation, with our own scripts for the force constants and sums", "known_error": "In our tests on crystals that r²SCAN makes metals without moments, the entropy at 298 K was typically 2% from the measured one and at worst 13% too low (13 crystals), the highest optical frequency at Γ, without any longitudinal shift, typically 4% and at worst 14% (14), and the zone's boundary wasn't tested."}, "notes": ["The force constants are from frozen waves at 8 distinct wavevectors, on a superlattice that is at least 12 Å across. The softest waves were calculated again with more k-points.", "The electrons are smeared by 0.15 eV, which weakens any anomaly that comes from the Fermi surface.", "The sums over the modes are given whether or not the crystal survives to each temperature, and leave out anharmonicity, thermal expansion and the electrons' part.", "The k-points can move a metal's low modes far: in our tests a denser mesh raised one by half in one metal, and made a large imaginary one real in another.", "An instability that the Fermi surface causes between the calculated wavevectors could be missed, as could a weak one to a uniform strain.", "The Debye temperature is that of a Debye spectrum with the same mean frequency, and can lie far from the usual one, which rests on the sound waves.", "The dispersion's lines are in the reciprocal axes of the conventional cell, and run from Γ up to the wave that doubles the primitive cell. A point with * is interpolated, which is least sure for the lowest branches, and can make a real mode imaginary.", "The remaining notes are on the crystal's structure and ground state.", "A real form can lie above another if it is made at high pressure or temperature. DFT can also misrank two forms, as r²SCAN puts rutile above anatase, and hcp Co above bcc."], "values": {"has_imaginary_modes": false, "highest_frequency_cm-1": 662, "optical_frequencies_at_gamma_cm-1": [56, 56, 63, 63, 92, 92, 113, 131, 168, 253, 253, 257, 257, 360, 360, 577, 587, 632, 632, 635, 635], "frequencies_at_zone_boundary_cm-1": {"A": [30, 30, 30, 30, 67, 67, 83, 83, 83, 83, 156, 156, 255, 255, 255, 255, 360, 360, 583, 583, 634, 634, 634, 634], "M": [76, 77, 104, 105, 126, 126, 209, 214, 250, 253, 256, 257, 258, 263, 313, 314, 339, 342, 542, 546, 638, 639, 660, 661], "L": [76, 76, 104, 104, 126, 126, 211, 211, 252, 252, 258, 258, 260, 260, 314, 314, 341, 341, 544, 544, 638, 638, 660, 660]}, "dispersion_cm-1": {"(ζ, 0, 0)": {"ζ = 0": [0, 0, 0, 56, 56, 63, 63, 92, 92, 113, 131, 167, 253, 253, 257, 257, 360, 360, 577, 587, 632, 632, 635, 635], "ζ = 1/8*": [41, 49, 64, 65, 68, 103, 107, 114, 132, 143, 145, 161, 256, 258, 269, 270, 355, 355, 577, 584, 630, 630, 635, 637], "ζ = 1/4": [63, 67, 86, 88, 93, 107, 157, 168, 171, 172, 225, 228, 262, 263, 291, 292, 344, 346, 571, 572, 631, 633, 639, 640], "ζ = 3/8*": [72, 73, 103, 106, 113, 117, 195, 201, 223, 225, 251, 257, 264, 265, 310, 311, 337, 340, 553, 556, 639, 639, 649, 649], "ζ = 1/2": [76, 77, 104, 105, 126, 126, 209, 214, 250, 253, 256, 257, 258, 263, 313, 314, 339, 342, 542, 546, 638, 639, 660, 661]}, "(ζ, ζ, 0)": {"ζ = 0": [0, 0, 0, 56, 56, 63, 63, 92, 92, 113, 131, 167, 253, 253, 257, 257, 360, 360, 577, 587, 632, 632, 635, 635], "ζ = 1/6*": [67, 71, 94, 97, 99, 106, 169, 178, 187, 188, 237, 239, 269, 271, 295, 297, 341, 344, 566, 566, 634, 635, 641, 642], "ζ = 1/4": [83, 85, 105, 106, 117, 117, 215, 216, 233, 235, 235, 240, 298, 300, 301, 303, 336, 338, 543, 544, 646, 647, 653, 654], "ζ = 1/3*": [95, 95, 106, 106, 119, 119, 223, 236, 236, 237, 242, 242, 303, 303, 307, 307, 332, 339, 532, 533, 656, 656, 656, 656], "ζ = 1/2": [76, 77, 104, 105, 126, 126, 209, 214, 250, 253, 256, 257, 258, 263, 313, 314, 339, 342, 542, 546, 638, 639, 660, 661]}, "(0, 0, ζ)": {"ζ = 0": [0, 0, 0, 56, 56, 63, 63, 92, 92, 113, 131, 167, 253, 253, 257, 257, 360, 360, 577, 587, 632, 632, 635, 635], "ζ = 1/8*": [8, 8, 17, 52, 52, 67, 67, 92, 92, 107, 135, 167, 253, 253, 257, 257, 360, 360, 577, 587, 633, 633, 634, 634], "ζ = 1/4*": [15, 15, 34, 45, 45, 73, 73, 90, 90, 95, 143, 165, 254, 254, 256, 256, 360, 360, 579, 586, 633, 633, 634, 634], "ζ = 3/8*": [23, 23, 38, 38, 51, 78, 78, 82, 87, 87, 150, 161, 255, 255, 256, 256, 360, 360, 581, 585, 633, 633, 634, 634], "ζ = 1/2": [30, 30, 30, 30, 67, 67, 83, 83, 83, 83, 156, 156, 255, 255, 255, 255, 360, 360, 583, 583, 634, 634, 634, 634]}}, "density_of_states": {"bin_width_cm-1": 40, "percent_of_modes": [0, 8, 16, 5, 5, 10, 13, 10, 8, 0, 0, 0, 0, 5, 3, 7, 10]}, "mean_frequency_cm-1": 305, "mean_frequency_by_element_cm-1": {"Ti": 269, "Cd": 96, "C": 585}, "debye_temperature_of_the_mean_frequency_K": 585, "widest_gap_cm-1": 172, "branch_groups": [{"branches": 16, "range_cm-1": [0, 314], "kinetic_energy_percent": {"Ti": 60, "Cd": 37}}, {"branches": 2, "range_cm-1": [332, 360], "kinetic_energy_percent": {"Ti": 99}}, {"branches": 2, "range_cm-1": [532, 587], "kinetic_energy_percent": {"C": 91}}, {"branches": 4, "range_cm-1": [628, 662], "kinetic_energy_percent": {"C": 94}}], "zero_point_energy_meV_per_atom": 56.7, "vibrational_free_energy_meV_per_atom": {"50 K": 56, "100 K": 54, "200 K": 42, "298 K": 21, "600 K": -80, "1000 K": -271}, "vibrational_entropy_J_per_K_mol_atoms": {"50 K": 2.1, "100 K": 7.0, "200 K": 16.4, "298 K": 23.9, "600 K": 39.4, "1000 K": 51.6}, "isochoric_heat_capacity_J_per_K_mol_atoms": {"50 K": 4.4, "100 K": 10.2, "200 K": 16.9, "298 K": 20.2, "600 K": 23.5, "1000 K": 24.4}, "isochoric_specific_heat_at_298_K_J_per_g_K": 0.367, "mean_on_site_force_constant_N_per_m": {"Ti": 227, "Cd": 66, "C": 252}, "rms_displacement_along_one_axis_at_298_K_Å": {"Ti": 0.062, "Cd": 0.093, "C": 0.067}, "rms_displacement_along_one_axis_at_0_K_Å": {"Ti": 0.039, "Cd": 0.041, "C": 0.052}, "rms_displacement_by_axis_at_298_K_Å": {"Ti": {"c": 0.063, "perpendicular to c": 0.061}, "Cd": {"c": 0.082, "perpendicular to c": 0.098}, "C": {"c": 0.076, "perpendicular to c": 0.063}}}, "structure": {"cell": {"a": 3.087, "c": 14.459}, "sites": [["Ti", "4f", "1/3", "2/3", 0.578], ["Cd", "2c", "1/3", "2/3", 0.25], ["C", "2a", 0, 0, 0]], "relaxed_in": "r²SCAN", "starting_structure": "a calculated one from the Materials Project"}, "ground_state": {"method": "r²SCAN", "program": "dft", "energy_above_hull_meV_per_atom": 14, "magnetic_order": "none"}, "notes_on_the_results": {"notes": ["The zone's boundary is listed only where a wave doubles the cell. The softest mode there has 47% of its kinetic energy on Cd and 47% on Ti, and moves the atoms mostly perpendicular to c.", "The remaining notes are on the crystal's structure and ground state.", "The crystal lies 14 meV per atom above another structure of this formula, one from Alexandria in space group R-3m."]}, "run_times": {"this_property": ["r²SCAN single point, 2 runs (8 atoms): 21 s (1,024 k-points) and 46 s (2,592 k-points) on 4 vCPUs (Intel Xeon).", "r²SCAN single point, 34 runs: from 33 s (8 atoms, 1,024 k-points) to 10 min (32 atoms, 256 k-points) on 16 vCPUs, summing to 1.9 h.", "phonopy, phonon spectrum and thermal properties from given force constants (8 atoms): 1 s on 4 vCPUs (Intel Xeon).", "phonopy, phonon density of states from given force constants (8 atoms): 2 s on 4 vCPUs (Intel Xeon).", "phonopy, phonon dispersion from given force constants (8 atoms): 1 s on 4 vCPUs (Intel Xeon).", "Together these used 31 vCPU-hours."]}}